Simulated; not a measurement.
{"formula": "K3AgZr2Se6", "space_group": "C2/m", "property": "band gap", "method": {"name": "HSE06, without phonons or spin–orbit coupling, but for the values that name the coupling", "program": "dft", "known_error": "In our tests on nine compounds of Cu with an early transition metal, HSE06 was usually too wide, by 0.3 eV on average, and in two such oxides of Ag it was within 0.25."}, "notes": ["Coordinates of k are in the reciprocal axes of the conventional cell."], "values": {"band_gap_eV": 1.97, "gap_type": "indirect", "valence_top_at": "zone-boundary point k = (0.5, 0.5, 0)", "conduction_bottom_at": "zone-boundary point k = (0, 1, 0)", "least_direct_gap_eV": 2.03, "least_direct_gap_at": "zone-boundary point k = (0, 1, 0)", "band_gap_with_spin_orbit_eV": 1.96}, "structure": {"cell": {"a": 6.98, "b": 12.111, "c": 7.825, "beta": 107.1}, "sites": [["K", "2a", 0, 0, 0], ["K", "4g", 0, 0.344, 0], ["Ag", "2d", 0, 0.5, 0.5], ["Zr", "4h", 0, 0.1685, 0.5], ["Se", "4i", 0.2125, 0, 0.6972], ["Se", "8j", 0.2463, 0.3215, 0.7042]], "relaxed_in": "r²SCAN+rVV10", "starting_structure": "a calculated one from the Alexandria database"}, "ground_state": {"method": "r²SCAN+rVV10", "program": "dft", "energy_above_hull_meV_per_atom": 28, "band_gap_eV": 1.44, "magnetic_order": "none"}, "notes_on_the_results": {"notes": ["The gap with spin–orbit coupling is HSE06's, less the 0.01 eV that the coupling takes from the gap in r²SCAN on this structure."]}, "run_times": {"this_property": ["HSE06 single point with band energies (12 atoms, 48 k-points, bands at 4 k-points): 41 s on 16 vCPUs (Intel Xeon).", "r²SCAN single point, 2 runs (12 atoms): 13 s (30 k-points) and 21 s (135 k-points) on 4 vCPUs (Intel Xeon).", "r²SCAN single point with band energies, 2 runs (12 atoms, 30 k-points): 6 s (bands at 55 k-points) and 13 s (bands at 78 k-points) on 16 vCPUs (Intel Xeon).", "r²SCAN+SOC single point with band energies (12 atoms, 30 k-points, with a search for the band edges over many further k-points): 27 s on 16 vCPUs (Intel Xeon).", "Together these used 25 vCPU-minutes.", "Of these, the runs added for a study of the band edges with spin–orbit coupling (methods run: r²SCAN, r²SCAN+SOC) used 15 vCPU-minutes.", "A calculation may also rest on runs that weren't added for it."]}}